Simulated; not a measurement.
{"formula": "TiTc", "space_group": "Pm-3m", "property": "Raman spectrum", "method": {"name": "harmonic modes at Γ, from force constants by perturbation theory in r²SCAN", "program": "The DFT code, with our own scripts for the modes and their symmetries", "known_error": "In our tests on 8 metals, half of 23 measured Raman lines were met within 2.1%, but three were 13 to 15% off."}, "notes": ["The k-points can move a metal's low modes far: in our tests a denser mesh raised one by half in one metal, and made a large imaginary one real in another."], "structure": {"cell": {"a": 3.09}, "sites": [["Ti", "1a", 0, 0, 0], ["Tc", "1b", 0.5, 0.5, 0.5]], "relaxed_in": "r²SCAN", "starting_structure": "a measured one from the Crystallography Open Database"}, "values": {"lines_allowed_by_symmetry": 0, "strongest_line_cm-1": null, "strongest_line_percent_of_area": null, "strongest_line_efficiency_1e-9_per_cm_per_sr": 0, "total_efficiency_1e-9_per_cm_per_sr": 0, "lines": [], "optical_modes_by_where_symmetry_allows_them": {"infrared": "T1u"}}, "ground_state": {"method": "r²SCAN", "program": "dft", "energy_above_hull_meV_per_atom": 0, "magnetic_order": "none"}, "notes_on_the_results": {"notes": ["There is no first-order Raman line. Weaker scattering by pairs of phonons isn't calculated.", "A separate calculation of its harmonic spectrum, by frozen waves, found no imaginary mode at its own wavevectors."]}, "run_times": {"this_property": ["r²SCAN DFPT Γ-point phonons with their ground state (2 atoms, 6,912 k-points): 30 s on 16 vCPUs (Intel Xeon)."]}}